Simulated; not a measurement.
{"formula": "CoSiC4O4F3", "space_group": "Cmce", "property": "magnetic ground state among collinear orders", "method": {"name": "r²SCAN+U+rVV10 (U = 2.3 eV on Co)", "program": "dft", "known_error": "On oxides and halides with a U in our tests, it told rightly whether a magnet has a net moment or is an antiferromagnet in 158 of 184, missed measured ordered moments by 0.3 μB on average, and gave an order to 10 of 11 that really have none. Its competing phases and elements may have used any of our builds. Put on one zero, their energies agreed within 0.13 meV per atom in nine of ten, but about one magnetic run in fifty ended in another state."}, "notes": ["In a compound of low-spin Fe, Co or Ni without moments, the gap in r²SCAN+U+rVV10 can be too wide as well as too narrow."], "values": {"magnetic_order": "none", "kind_of_order_is_decided_in_this_method": true, "net_moment_μB_per_formula_unit": 0.0}, "structure": {"cell": {"a": 7.898, "b": 10.98, "c": 17.784}, "sites": [["Co", "8f", 0, 0.1674, 0.1318], ["Si", "8f", 0, 0.0344, 0.859], ["C", "8f", 0, 0.1629, 0.2314], ["C", "8f", 0, 0.1699, 0.6242], ["C", "16g", 0.1893, 0.1458, 0.0795], ["O", "8f", 0, 0.0672, 0.6183], ["O", "8f", 0, 0.1613, 0.2956], ["O", "16g", 0.1924, 0.134, 0.4565], ["F", "8f", 0, 0.1028, 0.9378], ["F", "16g", 0.159, 0.0886, 0.8159]], "relaxed_in": "r²SCAN+U+rVV10 (U = 2.3 eV on Co)", "starting_structure": "a measured one from the Crystallography Open Database"}, "ground_state": {"method": "r²SCAN+U+rVV10", "program": "dft", "energy_above_hull_meV_per_atom": 457}, "notes_on_the_results": {"notes": ["Its volume ends 12% smaller than in the measured structure from which it began. The calculation leaves out thermal and zero-point expansion.", "No lower state came from starting with parallel or opposed spins."]}}